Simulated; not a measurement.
{"formula": "MnPdAs", "space_group": "P-62m", "property": "magnetic ground state among collinear orders", "method": {"name": "r²SCAN", "program": "dft", "known_error": "On metals of V to Ni other than oxides and halides in our tests, it told rightly whether a magnet has a net moment or is an antiferromagnet in 82 of 96, made strong magnets' net moments 14% too large on average, and gave moments to 13 of 22 that have no magnetic order."}, "notes": ["The moments are spins alone, and a site's is that within a sphere whose radius is about 0.4 of its atom's shortest bond.", "A label such as As1 counts that element's sites, in the structure's order.", "The polarisation is averaged over about 0.1 eV.", "Moments that are too large can reverse the polarisation's sign, as they do in iron.", "In our tests r²SCAN made most magnetic metals' net moments too large, a few by over half. A weak moment can be several times too large, and even a large one may not be real.", "r²SCAN's large moments on Mn made several metals' volumes over 5% too large in our tests."], "caution": "Some of these results are doubtful; see the notes after them.", "structure": {"cell": {"a": 6.659, "c": 3.781}, "sites": [["Mn", "3f", 0.4046, 0, 0], ["Pd", "3g", 0.7376, 0, 0.5], ["As", "1a", 0, 0, 0], ["As", "2d", "1/3", "2/3", 0.5]], "relaxed_in": "r²SCAN", "starting_structure": "a calculated one from the Materials Project"}, "values": {"magnetic_order": "ferromagnetic", "kind_of_order_is_decided_in_this_method": false, "net_moment_μB_per_formula_unit": 4.07, "magnetisation_T": 0.98, "site_moments_μB": {"Mn": 4.12, "As1": -0.14, "As2": -0.07}, "spin_polarisation_at_fermi_level_percent": 75, "list_of_orders": [{"order": "parallel spins", "energy_meV_per_magnetic_atom": 0}, {"order": "spins opposed in 2/3 of the Mn–Mn pairs at 3.51 Å, all at 3.78 Å and none at 4.67 Å", "energy_meV_per_magnetic_atom": 9.3}, {"order": "spins opposed in 2/3 of the Mn–Mn pairs at 3.51 Å, all at 3.78 Å and 2/3 at 4.67 Å", "energy_meV_per_magnetic_atom": 35}, {"order": "spins opposed in 2/3 of the Mn–Mn pairs at 3.51 Å, none at 3.78 Å and none at 4.67 Å", "energy_meV_per_magnetic_atom": 35}]}, "ground_state": {"method": "r²SCAN", "program": "dft", "energy_above_hull_meV_per_atom": 30}, "notes_on_the_results": {"notes": ["By their coarse meshes of k-points, the list's energies can be several meV off.", "The magnetic order is undecided, since the lowest states are too close to rank with confidence. One of them has opposed spins and no net moment, and the values are for another.", "This is the lowest state found from ten collinear starts. The list's distances and energies, per Mn, are from rougher runs with fewer k-points, on the structure relaxed from parallel spins. With the two compared states relaxed and with the full k-points, the best other state lies 3.9 meV per Mn higher. The list leaves out further states, from +36 up.", "By our own fit to the orders' energies, the couplings compete. So a non-collinear order, which this search leaves out, may be lower."]}}